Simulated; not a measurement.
{"material": "YInO₃/LaInO₃ on LaInO₃(001)", "family": "junctions of perovskite oxides", "design": {"substrate": "LaInO3", "face": "001", "first": "YInO3", "second": "LaInO3"}, "junction": "YInO₃/LaInO₃ on LaInO₃(001)", "structure": "perovskite", "substrate": "LaInO₃", "face": "(001)", "method": {"program": "dft", "version": "0.2.0 for most permittivities and relaxations of superlattices", "settings": "PAW at 520 eV. Each layer is relaxed in r²SCAN as a strained bulk crystal. Its band edges are those of a dielectric-dependent hybrid, which is PBE0 with its share of exact exchange set once to the inverse of the layer's electronic permittivity in r²SCAN. r²SCAN adds the shifts from a finer k-mesh and from spin–orbit coupling. The potentials at the atoms of an r²SCAN superlattice line up the two layers, whose middles are held while the interfaces relax, and the barriers are the mean of its two interfaces'."}, "check_against_measurements": {"summary": "The barrier for holes was compared with five measured junctions (Schafranek et al., 2011; Treske et al., 2015; Baniecki et al., 2017; Kim et al., 2019; Hoffmann et al., 2026), which are too few for a verdict. Two of the five are photoemission values that their authors think 0.3 and 0.4 eV too small, and two more junctions were left out since laboratories disagree. Its mean error was 0.58 eV in a value, more than the measured values' mean size of 0.34 eV, and 0.43 eV in a change between two junctions, which beats predicting no change (0.73 eV) only through one of the five. Two barriers calculated as 1.1 eV were measured as 0.16 and 0.30 eV, and one calculated as −0.54 eV as 0.15 eV. HSE06, which hadn't been chosen beforehand, did better on the same five, with 0.37 eV in a value and 0.16 eV in a change. The barrier for electrons did worse than predicting no change, with a mean error of 1.2 eV on six junctions, whose values were derived from valence offsets and gaps, or from tunnelling fits that their authors call underestimates (Kim et al., 2017 and 2019; Cho et al., 2021). Alloys and the gaps are unchecked.", "properties": {"barrier for holes": {"bar": "missed, with too few cases, an error in a change of 0.43 eV, against a bar of 0.35 and 0.73 for predicting no change, and an error in a value of 0.58 eV, against a bar of 0.17", "least_change_taken_as_resolved": "0.75 eV"}}, "failed": {"barrier for electrons": "an error in a change of 0.83 eV, against a bar of 0.13 and 0.27 for predicting no change"}}, "warnings": "An alloy is one small ordered cell, the interfaces are undoped, and the atoms don't vibrate. Whether a layer could be grown, or would relax its strain, separate or take another structure, is untested. Each bulk layer keeps a centre of inversion, so a ferroelectric is calculated unpolarised. The superlattice's free planes can polarise. In five junctions with a titanate, barring their moves in the plane changed the r²SCAN line-up by up to 0.05 eV. Relaxed in the DFT code's r²SCAN, eleven alloys' lattice constants lay from 0.1% below to 0.8% above the interpolated ones, so an alloy's strains can be out by that much. Two B cations in equal amounts are in rock-salt order, whose gap may be far from a random alloy's. The layers share an AO plane at one interface and a BO₂ plane at the other, and the barriers are the mean of the two. Those planes leave no charge even where the cations' valences differ, so any electron gas is left out.", "definitions": "The barrier for electrons is the second layer's conduction edge less the first's, and that for holes is the first's valence edge less the second's. Of the four methods, the last is the result, and the only one that the check against measurements speaks of. The substrate only sets the lattice in the plane. Strain is positive under tension, against a lattice that in an alloy is interpolated linearly between calculated ones.", "barriers_from_the_first_layer_into_the_second_eV": {"r²SCAN": {"electrons": 0.308, "holes": 0.022}, "HSE06": {"electrons": 0.318, "holes": -0.024}, "dielectric-dependent hybrid": {"electrons": 0.291, "holes": -0.081}, "that hybrid with spin–orbit coupling": {"electrons": 0.293, "holes": -0.084}}, "calculated_alignment": "between straddling and staggered, as one barrier is under 0.1 eV", "layers": [{"material": "YInO₃", "is_an_ordered_model_of_an_alloy": false, "strains_along_the_cell_vectors_in_the_plane_percent": [2.87, 2.87], "principal_strains_in_the_plane_percent": [2.87, 2.87], "strain_along_the_growth_percent": -2.86, "mean_bonds_A": {"In–O": 2.185}, "mean_B_O_B_angles_degrees": {"in the plane": 139.2, "across the plane": 130.2}, "electronic_permittivity_r2scan": 4.3, "share_of_exact_exchange": 0.233, "orbitals_of_the_edges_r2scan": {"valence": {"O 2p": 0.963, "In 4d": 0.031}, "conduction": {"O 2s": 0.253, "O 2p": 0.149, "In 5s": 0.333, "Y 4s": 0.01, "Y 5s": 0.248, "Y 4d": 0.007}}, "gap_eV": {"r²SCAN": 3.153, "HSE06": 4.004, "dielectric-dependent hybrid": 4.57, "that hybrid with spin–orbit coupling": 4.57}, "structure_before_relaxing_A": {"symbols": ["O", "O", "O", "O", "O", "O", "O", "O", "O", "O", "O", "O", "In", "In", "In", "In", "Y", "Y", "Y", "Y"], "cell": [[5.839, 0.0, 0.0], [0.0, 5.839, 0.0], [0.0, 0.0, 7.891792]], "positions": [[1.313775, 1.605725, -0.197297], [4.233275, 1.313775, 0.197297], [1.605725, 4.525225, -0.197297], [4.525225, 4.233275, 0.197297], [0.291947, 0.0, 1.972948], [2.627553, 2.9195, 1.972948], [1.313775, 1.605725, 4.143192], [4.233275, 1.313775, 3.748599], [1.605725, 4.525225, 4.143192], [4.525225, 4.233275, 3.748599], [-0.291947, 0.0, 5.918844], [3.211447, 2.9195, 5.918844], [0.0, 0.0, 0.0], [2.9195, 2.9195, 0.0], [0.0, 0.0, 3.945896], [2.9195, 2.9195, 3.945896], [2.9195, 0.0, 1.972948], [0.0, 2.9195, 1.972948], [2.9195, 0.0, 5.918844], [0.0, 2.9195, 5.918844]]}, "structure_after_relaxing_A": {"symbols": ["O", "O", "O", "O", "O", "O", "O", "O", "O", "O", "O", "O", "In", "In", "In", "In", "Y", "Y", "Y", "Y"], "cell": [[5.839, 0.0, 0.0], [0.0, 5.839, 0.0], [0.0, 0.0, 7.797692]], "positions": [[1.044056, 1.876336, 7.303701], [3.963556, 1.043164, 0.493991], [1.875444, 4.795836, 7.303701], [4.794944, 3.962664, 0.493991], [0.799755, 0.424038, 1.949423], [2.119745, 3.343538, 1.949423], [1.044056, 1.876336, 4.392837], [3.963556, 1.043164, 3.404855], [1.875444, 4.795836, 4.392837], [4.794944, 3.962664, 3.404855], [5.039245, -0.424038, 5.848269], [3.719255, 2.495462, 5.848269], [-0.0, -0.0, 0.0], [2.9195, 2.9195, 0.0], [0.0, -0.0, 3.898846], [2.9195, 2.9195, 3.898846], [2.936766, -0.318099, 1.949423], [-0.017266, 2.601401, 1.949423], [2.902234, 0.318099, 5.848269], [0.017266, 3.237599, 5.848269]]}}, {"material": "LaInO₃", "is_an_ordered_model_of_an_alloy": false, "strains_along_the_cell_vectors_in_the_plane_percent": [0.0, 0.0], "principal_strains_in_the_plane_percent": [-0.0, -0.0], "strain_along_the_growth_percent": -0.03, "mean_bonds_A": {"In–O": 2.169}, "mean_B_O_B_angles_degrees": {"in the plane": 145.2, "across the plane": 142.3}, "electronic_permittivity_r2scan": 4.48, "share_of_exact_exchange": 0.223, "orbitals_of_the_edges_r2scan": {"valence": {"O 2p": 0.937, "In 4d": 0.052, "La 4f": 0.008}, "conduction": {"O 2s": 0.246, "O 2p": 0.161, "In 5s": 0.34, "La 5s": 0.021, "La 6s": 0.221, "La 4f": 0.008}}, "gap_eV": {"r²SCAN": 3.483, "HSE06": 4.299, "dielectric-dependent hybrid": 4.78, "that hybrid with spin–orbit coupling": 4.78}, "structure_before_relaxing_A": {"symbols": ["O", "O", "O", "O", "O", "O", "O", "O", "O", "O", "O", "O", "In", "In", "In", "In", "La", "La", "La", "La"], "cell": [[5.839, 0.0, 0.0], [0.0, 5.839, 0.0], [0.0, 0.0, 8.257]], "positions": [[1.313775, 1.605725, -0.20644], [4.233275, 1.313775, 0.20644], [1.605725, 4.525225, -0.20644], [4.525225, 4.233275, 0.20644], [0.291929, 0.0, 2.06425], [2.627571, 2.9195, 2.06425], [1.313775, 1.605725, 4.33494], [4.233275, 1.313775, 3.92206], [1.605725, 4.525225, 4.33494], [4.525225, 4.233275, 3.92206], [-0.291929, 0.0, 6.19275], [3.211429, 2.9195, 6.19275], [0.0, 0.0, 0.0], [2.9195, 2.9195, 0.0], [0.0, 0.0, 4.1285], [2.9195, 2.9195, 4.1285], [2.9195, 0.0, 2.06425], [0.0, 2.9195, 2.06425], [2.9195, 0.0, 6.19275], [0.0, 2.9195, 6.19275]]}, "structure_after_relaxing_A": {"symbols": ["O", "O", "O", "O", "O", "O", "O", "O", "O", "O", "O", "O", "In", "In", "In", "In", "La", "La", "La", "La"], "cell": [[5.839, 0.0, 0.0], [0.0, 5.839, 0.0], [0.0, 0.0, 8.254455]], "positions": [[1.163292, 1.755191, 7.760958], [4.082792, 1.164309, 0.493497], [1.756208, 4.674691, 7.760958], [4.675708, 4.083809, 0.493497], [0.657483, 0.253598, 2.063614], [2.262017, 3.173098, 2.063614], [1.163292, 1.755191, 4.620725], [4.082792, 1.164309, 3.63373], [1.756208, 4.674691, 4.620725], [4.675708, 4.083809, 3.63373], [5.181517, -0.253598, 6.190842], [3.576983, 2.665902, 6.190842], [0.0, 0.0, 0.0], [2.9195, 2.9195, 0.0], [0.0, 0.0, 4.127228], [2.9195, 2.9195, 4.127228], [2.993059, -0.274889, 2.063614], [-0.073559, 2.644611, 2.063614], [2.845941, 0.274889, 6.190842], [0.073559, 3.194389, 6.190842]]}}], "superlattice": {"thicknesses_A": {"LaInO₃": 22.7, "YInO₃": 25.3}, "atoms_held": [1, 3, 6, 8, 11, 14, 17, 20, 23, 26, 29, 31, 34, 36, 39, 42, 45, 48, 51, 53, 56, 59, 63, 66, 70, 73, 76, 79, 82, 85, 89, 92, 95, 98, 102, 105, 108, 111, 115, 118], "structure_before_relaxing_A": {"symbols": ["O", "O", "O", "O", "O", "O", "O", "O", "O", "O", "O", "O", "O", "O", "O", "O", "O", "O", "O", "O", "O", "O", "O", "O", "O", "O", "O", "O", "O", "O", "O", "O", "O", "In", "In", "In", "In", "In", "In", "In", "In", "In", "In", "In", "La", "La", "La", "La", "La", "La", "La", "La", "La", "La", "La", "O", "O", "O", "O", "O", "O", "O", "O", "O", "O", "O", "O", "O", "O", "O", "O", "O", "O", "O", "O", "O", "O", "O", "O", "O", "O", "O", "O", "O", "O", "O", "O", "O", "O", "O", "O", "O", "O", "O", "In", "In", "In", "In", "In", "In", "In", "In", "In", "In", "In", "In", "In", "Y", "Y", "Y", "Y", "Y", "Y", "Y", "Y", "Y", "Y", "Y", "Y", "Y"], "cell": [[5.839, 0.0, 0.0], [0.0, 5.839, 0.0], [0.0, 0.0, 48.04225]], "positions": [[1.163292, 1.755191, 47.548753], [1.163292, 1.755191, 7.760958], [1.163292, 1.755191, 16.015413], [4.082792, 1.164309, 8.747952], [4.082792, 1.164309, 17.002407], [1.756208, 4.674691, 47.548753], [1.756208, 4.674691, 7.760958], [1.756208, 4.674691, 16.015413], [4.675708, 4.083809, 8.747952], [4.675708, 4.083809, 17.002407], [0.657483, 0.253598, 2.063614], [0.657483, 0.253598, 10.318069], [0.657483, 0.253598, 18.572524], [2.262017, 3.173098, 2.063614], [2.262017, 3.173098, 10.318069], [2.262017, 3.173098, 18.572524], [1.163292, 1.755191, 4.620725], [1.163292, 1.755191, 12.87518], [1.163292, 1.755191, 21.129635], [4.082792, 1.164309, 3.63373], [4.082792, 1.164309, 11.888185], [4.082792, 1.164309, 20.14264], [1.756208, 4.674691, 4.620725], [1.756208, 4.674691, 12.87518], [1.756208, 4.674691, 21.129635], [4.675708, 4.083809, 3.63373], [4.675708, 4.083809, 11.888185], [4.675708, 4.083809, 20.14264], [5.181517, 5.585402, 6.190842], [5.181517, 5.585402, 14.445297], [3.576983, 2.665902, 6.190842], [3.576983, 2.665902, 14.445297], [3.576983, 2.665902, 22.699752], [0.0, 0.0, -0.0], [0.0, 0.0, 8.254455], [0.0, 0.0, 16.50891], [2.9195, 2.9195, 8.254455], [2.9195, 2.9195, 16.50891], [0.0, 0.0, 4.127228], [0.0, 0.0, 12.381683], [0.0, 0.0, 20.636138], [2.9195, 2.9195, 4.127228], [2.9195, 2.9195, 12.381683], [2.9195, 2.9195, 20.636138], [2.993059, 5.564111, 2.063614], [2.993059, 5.564111, 10.318069], [2.993059, 5.564111, 18.572524], [5.765441, 2.644611, 2.063614], [5.765441, 2.644611, 10.318069], [5.765441, 2.644611, 18.572524], [2.845941, 0.274889, 6.190842], [2.845941, 0.274889, 14.445297], [0.073559, 3.194389, 6.190842], [0.073559, 3.194389, 14.445297], [0.073559, 3.194389, 22.699752], [1.044056, 1.876336, 24.155183], [1.044056, 1.876336, 31.952875], [1.044056, 1.876336, 39.750567], [3.963556, 1.043164, 25.143165], [3.963556, 1.043164, 32.940857], [3.963556, 1.043164, 40.738549], [3.963556, 1.043164, 0.493991], [1.875444, 4.795836, 24.155183], [1.875444, 4.795836, 31.952875], [1.875444, 4.795836, 39.750567], [4.794944, 3.962664, 25.143165], [4.794944, 3.962664, 32.940857], [4.794944, 3.962664, 40.738549], [4.794944, 3.962664, 0.493991], [0.799755, 0.424038, 26.598597], [0.799755, 0.424038, 34.396289], [0.799755, 0.424038, 42.193981], [2.119745, 3.343538, 26.598597], [2.119745, 3.343538, 34.396289], [2.119745, 3.343538, 42.193981], [1.044056, 1.876336, 29.042011], [1.044056, 1.876336, 36.839703], [1.044056, 1.876336, 44.637395], [3.963556, 1.043164, 28.054029], [3.963556, 1.043164, 35.851721], [3.963556, 1.043164, 43.649413], [1.875444, 4.795836, 29.042011], [1.875444, 4.795836, 36.839703], [1.875444, 4.795836, 44.637395], [4.794944, 3.962664, 28.054029], [4.794944, 3.962664, 35.851721], [4.794944, 3.962664, 43.649413], [5.039245, 5.414962, 22.699751], [5.039245, 5.414962, 30.497443], [5.039245, 5.414962, 38.295135], [5.039245, 5.414962, 46.092827], [3.719255, 2.495462, 30.497443], [3.719255, 2.495462, 38.295135], [3.719255, 2.495462, 46.092827], [0.0, 0.0, 24.649174], [0.0, 0.0, 32.446866], [0.0, 0.0, 40.244558], [2.9195, 2.9195, 24.649174], [2.9195, 2.9195, 32.446866], [2.9195, 2.9195, 40.244558], [2.9195, 2.9195, -0.0], [0.0, 0.0, 28.54802], [0.0, 0.0, 36.345712], [0.0, 0.0, 44.143404], [2.9195, 2.9195, 28.54802], [2.9195, 2.9195, 36.345712], [2.9195, 2.9195, 44.143404], [2.936766, 5.520901, 26.598597], [2.936766, 5.520901, 34.396289], [2.936766, 5.520901, 42.193981], [5.821734, 2.601401, 26.598597], [5.821734, 2.601401, 34.396289], [5.821734, 2.601401, 42.193981], [2.902234, 0.318099, 22.699751], [2.902234, 0.318099, 30.497443], [2.902234, 0.318099, 38.295135], [2.902234, 0.318099, 46.092827], [0.017266, 3.237599, 30.497443], [0.017266, 3.237599, 38.295135], [0.017266, 3.237599, 46.092827]]}, "structure_after_relaxing_A": {"symbols": ["O", "O", "O", "O", "O", "O", "O", "O", "O", "O", "O", "O", "O", "O", "O", "O", "O", "O", "O", "O", "O", "O", "O", "O", "O", "O", "O", "O", "O", "O", "O", "O", "O", "In", "In", "In", "In", "In", "In", "In", "In", "In", "In", "In", "La", "La", "La", "La", "La", "La", "La", "La", "La", "La", "La", "O", "O", "O", "O", "O", "O", "O", "O", "O", "O", "O", "O", "O", "O", "O", "O", "O", "O", "O", "O", "O", "O", "O", "O", "O", "O", "O", "O", "O", "O", "O", "O", "O", "O", "O", "O", "O", "O", "O", "In", "In", "In", "In", "In", "In", "In", "In", "In", "In", "In", "In", "In", "Y", "Y", "Y", "Y", "Y", "Y", "Y", "Y", "Y", "Y", "Y", "Y", "Y"], "cell": [[5.839, 0.0, 0.0], [0.0, 5.839, 0.0], [0.0, 0.0, 48.04225]], "positions": [[1.113929, 1.809521, 47.509214], [1.163292, 1.755191, 7.760958], [1.159508, 1.758581, 16.026616], [4.082792, 1.164309, 8.747952], [4.07803, 1.159095, 16.985002], [1.801923, 4.727115, 47.505433], [1.756208, 4.674691, 7.760958], [1.753273, 4.669489, 16.007924], [4.675708, 4.083809, 8.747952], [4.677516, 4.080758, 16.994847], [0.653208, 0.249493, 2.05539], [0.657483, 0.253598, 10.318069], [0.666825, 0.242772, 18.566956], [2.265661, 3.169686, 2.055701], [2.262017, 3.173098, 10.318069], [2.275294, 3.185212, 18.58183], [1.165184, 1.749004, 4.618627], [1.163292, 1.755191, 12.87518], [1.232782, 1.714735, 21.132633], [4.080755, 1.158478, 3.643421], [4.082792, 1.164309, 11.888185], [4.115536, 1.174483, 20.091659], [1.754035, 4.668487, 4.618875], [1.756208, 4.674691, 12.87518], [1.831622, 4.731318, 21.165927], [4.677452, 4.078026, 3.643696], [4.675708, 4.083809, 11.888185], [4.745701, 4.050612, 20.15389], [5.182059, 5.584106, 6.1923], [5.181517, 5.585402, 14.445297], [3.576384, 2.664541, 6.192308], [3.576983, 2.665902, 14.445297], [3.633634, 2.5095, 22.642947], [-0.002931, 0.010684, -0.003129], [0.0, 0.0, 8.254455], [0.000363, -0.005731, 16.506227], [2.9195, 2.9195, 8.254455], [2.921124, 2.922818, 16.508427], [-0.001226, -0.004379, 4.128091], [0.0, 0.0, 12.381683], [0.007127, 0.00509, 20.640945], [2.920433, 2.91521, 4.128199], [2.9195, 2.9195, 12.381683], [2.950585, 2.935378, 20.632125], [2.989753, 5.554468, 2.072302], [2.993059, 5.564111, 10.318069], [2.995893, 5.576499, 18.575879], [5.768499, 2.635134, 2.071571], [5.765441, 2.644611, 10.318069], [5.776088, 2.630537, 18.545246], [2.846718, 0.273356, 6.190862], [2.845941, 0.274889, 14.445297], [0.07264, 3.192826, 6.19078], [0.073559, 3.194389, 14.445297], [0.075514, 3.202697, 22.644726], [1.242897, 1.733369, 24.082621], [1.044056, 1.876336, 31.952875], [1.042548, 1.879492, 39.755677], [4.140228, 1.164769, 25.322674], [3.963556, 1.043164, 32.940857], [3.948822, 1.033705, 40.723537], [4.023793, 1.107245, 0.492778], [1.96468, 4.817729, 24.1664], [1.875444, 4.795836, 31.952875], [1.872768, 4.796837, 39.753122], [4.886995, 3.951641, 25.067729], [4.794944, 3.962664, 32.940857], [4.804243, 3.956231, 40.7313], [4.730782, 4.028778, 0.494583], [0.806972, 0.417077, 26.618315], [0.799755, 0.424038, 34.396289], [0.784904, 0.42722, 42.19353], [2.09885, 3.35017, 26.570819], [2.119745, 3.343538, 34.396289], [2.135925, 3.3464, 42.194589], [0.890148, 1.940811, 28.961444], [1.044056, 1.876336, 36.839703], [1.05837, 1.876733, 44.632025], [3.809656, 0.980013, 28.186506], [3.963556, 1.043164, 35.851721], [3.951404, 1.038647, 43.646502], [1.747409, 4.743766, 29.116355], [1.875444, 4.795836, 36.839703], [1.872216, 4.801015, 44.624971], [4.643605, 4.03467, 27.93855], [4.794944, 3.962664, 35.851721], [4.819438, 3.952237, 43.657526], [5.03412, 5.580234, 22.65342], [5.019176, 5.406938, 30.504126], [5.039245, 5.414962, 38.295135], [5.019462, 5.41847, 46.088012], [3.687828, 2.515999, 30.488693], [3.719255, 2.495462, 38.295135], [3.740118, 2.497684, 46.088896], [0.032346, 0.000399, 24.643182], [0.0, 0.0, 32.446866], [-0.007187, 0.002657, 40.242285], [2.980719, 2.921648, 24.649496], [2.9195, 2.9195, 32.446866], [2.924984, 2.92209, 40.242225], [2.920625, 2.930387, -0.00309], [-0.054197, -0.002593, 28.541172], [0.0, 0.0, 36.345712], [-0.015803, 0.008648, 44.14613], [2.847912, 2.922051, 28.545889], [2.9195, 2.9195, 36.345712], [2.940125, 2.928358, 44.145872], [2.9466, 5.52727, 26.588046], [2.936766, 5.520901, 34.396289], [2.916155, 5.531964, 42.188889], [5.796945, 2.601907, 26.632993], [5.821734, 2.601401, 34.396289], [5.842657, 2.61155, 42.189348], [2.809118, 0.350352, 22.614847], [2.90995, 0.304157, 30.477623], [2.902234, 0.318099, 38.295135], [2.871444, 0.329295, 46.085317], [0.01755, 3.255253, 30.528997], [0.017266, 3.237599, 38.295135], [0.046941, 3.247604, 46.083294]]}}, "run_times": ["r²SCAN relaxation of a strained layer in the DFT code, 4 runs (20 atoms): 38 to 165 s each on 16 vCPUs (AMD EPYC, Intel Xeon).", "r²SCAN bands and permittivity of a strained layer in the DFT code, 2 runs (20 atoms): 61 to 107 s each on 16 vCPUs (AMD EPYC, Intel Xeon).", "r²SCAN, HSE06, dielectric-dependent hybrid and spin–orbit levels of a strained layer in the DFT code, 2 runs (20 atoms): 156 to 256 s each on 16 vCPUs (AMD EPYC, Intel Xeon).", "r²SCAN relaxation of the superlattice (120 atoms): 337 s on 16 vCPUs (Intel Xeon)."]}